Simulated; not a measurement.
{"formula": "Sr2Au3Ga4Si", "space_group": "P-4m2", "property": "optical response and colour of a metal", "method": {"name": "r²SCAN", "program": "dft", "known_error": "In our tests on 21 metals, its reflectance near 633 nm missed the measured one by 4 percentage points in the median, but by 19 to 28 in copper, TiN and AuAl₂, and in an earlier test by 38 in VN."}, "notes": ["The spectrum is that of independent particles, without local fields or spin–orbit coupling. The free electrons' damping isn't calculated, but taken as 0.1 eV. The transitions between bands are smeared by 0.1 eV, and their lifetimes, which would smooth peaks and dips, are left out.", "A reflectance is a flat surface's at normal incidence, and the colour is that of its mirror reflection in daylight. They and ε are means over polarisations. The film is free-standing and has that mean ε, and the sunlight is AM1.5G. The sphere is far smaller than the wavelength, and a value for a range is a mean over photon energy. The dip is the lowest clear local minimum from 390 to 750 nm, and its place is only rough.", "r²SCAN puts the filled d bands of Au too high, so any transitions from them begin too low, in a true metal by some tenths of an eV.", "The lowest plasmon is taken as the first energy at which ε₁ rises through zero with an ε₂ under 2, or under 5 if that zero is sharp. The strongest peak of energy loss can lie far higher. Over 8 eV ε₁ often grazes zero, so the plasmon can be many eV wide, and another zero could have counted. Its energy hasn't been tested against measurement."], "structure": {"cell": {"a": 4.406, "c": 10.812}, "sites": [["Sr", "2g", 0, 0.5, 0.2482], ["Au", "1a", 0, 0, 0], ["Au", "2g", 0, 0.5, 0.6311], ["Ga", "1c", 0.5, 0.5, 0.5], ["Ga", "1d", 0, 0, 0.5], ["Ga", "2g", 0, 0.5, 0.8683], ["Si", "1b", 0.5, 0.5, 0]], "relaxed_in": "r²SCAN", "starting_structure": "a calculated one from the Alexandria database"}, "values": {"unscreened_plasma_energy_of_free_electrons_eV": 4.92, "least_unscreened_plasma_energy_over_polarisations_eV": 3.25, "polarisation_of_plasmon_and_onset": "across c", "lowest_plasmon_eV": 12.61, "interband_onset_eV": null, "reflectance_percent": {"450 nm": 50, "550 nm": 59, "633 nm": 65, "650 nm": 66}, "permittivity_at_633_nm": {"ε1": -11, "ε2": 15}, "dip_in_reflectance": {"wavelength_nm": 420, "reflectance_percent": 49}, "interband_ε2": {"0.5 eV": 61, "0.75 eV": 62, "1 eV": 39, "1.25 eV": 31, "1.5 eV": 23, "2 eV": 14, "3 eV": 11, "5 eV": 5.6}, "plasmonic_quality_−ε1/ε2_at_633_nm": 0.68, "colour_CIELAB": {"L*": 81, "a*": 2, "b*": 8, "C*": 8}, "sunlight_absorbed_by_an_opaque_piece_percent": 34, "daylight_through_a_10_nm_film_percent": 31, "width_of_hyperbolic_range_eV": 0.0, "absorption_of_a_small_sphere_in_water_um2_per_um3": {"400 to 700 nm": 21, "700 to 1350 nm": 4.4}, "mean_interband_ε2_from_800_to_2500_nm": 43}, "ground_state": {"method": "r²SCAN", "program": "dft", "energy_above_hull_meV_per_atom": 38, "magnetic_order": "none"}, "notes_on_the_results": {"notes": ["The free electrons' plasma energy is 4.92 eV (5.6 across c and 3.3 along c). The plasmon is given for light polarised across c, where the crystal conducts best. With the transitions between bands, the lowest plasmon lies at 12.61 eV, where that polarisation's ε₁ rises through zero and ε₂, with the free electrons' part, is 0.82.", "For light polarised across c, the ε₂ of the transitions between bands is already over 1 at 0.3 eV, the lowest energy that is looked at, so no onset is given. A clear window, in which it stays under 1 just above the plasmon, is looked for only where the plasmon lies under 5 eV.", "At 633 nm, by axis, ε is −13 + 16i across c and −5.9 + 13i along c. Depending on the polarisation, it reflects 69% across c and 58% along c, a contrast of 11 points.", "The absorption of a small sphere of it in water has no strong, clear peak between 0.5 and 5 eV, but rises to 93 μm² per μm³ by 5 eV. The sphere's plasmon needs ε₁ near −3.5 and a small ε₂.", "From 2.67 eV to 3.02 eV, ε₁ is negative for one polarisation and positive for another, and that is the widest of several such stretches. But to count as hyperbolic it has to be larger in size than ε₂ in both, and no such range is 0.05 eV wide. Within that stretch it comes nearest at 2.84 eV, where ε is −3.7 + 9.9i across c and 0.83 + 12i along c."]}, "run_times": {"this_property": ["r²SCAN single point with independent-particle optics (10 atoms, 294 k-points, 147-point k-mesh for the optics, 139 bands, k·p interpolation between the k-points): 78 s on 4 vCPUs (AMD EPYC)."]}}